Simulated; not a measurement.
{"formula": "Tl2SiSe3", "space_group": "P-1", "property": "Seebeck coefficient against doping and temperature", "of": {"carriers": "holes"}, "method": {"name": "Boltzmann equation at a constant relaxation time, on r²SCAN's bands with spin–orbit coupling and without rVV10", "program": "The DFT code and BoltzTraP2 26.3.1", "known_error": "In our only tests with gaps over 1 eV in r²SCAN, on three oxides and TiCoSb, whose gaps reach 2.2 eV, it fell short of all 14 measured coefficients, typically by a third."}, "notes": ["BoltzTraP2 interpolated the bands from 589 k-points that symmetry leaves distinct, and misses further points near the edges by about 3 meV.", "Each mass is that of one parabolic band with as many holes and the same conductivity or Seebeck coefficient.", "The values without an axis are for grains of all orientations side by side. In so low a symmetry the axes are the conductivity's principal ones, which are found anew at each doping and temperature.", "While one sign of carrier conducts, the coefficient depends on how the relaxation time changes with energy, and not on its length. The second set of values has scattering in proportion to the density of states, which in doped crystals missed measurements by more, nearly always falling short, and sometimes had the wrong sign.", "Doping only moves the Fermi level in the static crystal's bands, which is crude at 10²¹ per cm³. Phonon drag and polarons are left out, and whether the crystal can be so doped or so heated isn't calculated.", "The remaining notes are on the crystal's structure and ground state.", "The gap in r²SCAN+rVV10 is typically 20 to 30% too narrow, by our tests."], "caution": "Some of these results are doubtful; see the notes after them.", "structure": {"cell": {"a": 6.802, "b": 6.878, "c": 8.693, "alpha": 111.47, "beta": 91.04, "gamma": 112.92}, "sites": [["Tl", "2i", 0.0598, 0.3888, 0.1686], ["Tl", "2i", 0.3216, 0.2461, 0.6048], ["Si", "2i", 0.4537, 0.0681, 0.1814], ["Se", "2i", 0.1145, 0.984, 0.2299], ["Se", "2i", 0.2849, 0.7407, 0.59], ["Se", "2i", 0.4733, 0.7358, 0.9947]], "relaxed_in": "r²SCAN+rVV10", "starting_structure": "a calculated one from the Materials Project"}, "values": {"net_doping_per_cm3": [1e+18, 1e+19, 1e+20, 1e+21], "seebeck_coefficient_microvolt_per_K": {"300 K": [555, 358, 175, 56], "600 K": [655, 457, 265, 99], "900 K": [707, 509, 313, 131]}, "seebeck_coefficient_with_scattering_by_density_of_states_microvolt_per_K": {"300 K": [503, 306, 123, 27], "600 K": [590, 393, 201, 53], "900 K": [644, 446, 251, 80]}, "seebeck_coefficient_by_axis_microvolt_per_K": {"best conducting": {"300 K": [560, 364, 182, 62], "600 K": [665, 467, 274, 104], "900 K": [714, 516, 320, 132]}, "second": {"300 K": [545, 348, 161, 39], "600 K": [634, 436, 243, 81], "900 K": [687, 489, 293, 118]}, "third": {"300 K": [567, 370, 187, 63], "600 K": [671, 473, 280, 116], "900 K": [729, 531, 336, 157]}}, "conductivity_over_relaxation_time_1e18_per_ohm_m_s": {"300 K": [0.032, 0.32, 3.1, 27], "600 K": [0.029, 0.29, 2.8, 24], "900 K": [0.025, 0.25, 2.5, 22]}, "conductivity_over_relaxation_time_by_axis_1e18_per_ohm_m_s": {"best conducting": {"300 K": [0.055, 0.54, 5.4, 53], "600 K": [0.052, 0.52, 5.2, 48], "900 K": [0.048, 0.48, 4.7, 43]}, "second": {"300 K": [0.036, 0.36, 3.4, 21], "600 K": [0.029, 0.29, 2.7, 19], "900 K": [0.023, 0.23, 2.2, 16]}, "third": {"300 K": [0.0061, 0.061, 0.61, 5.8], "600 K": [0.0061, 0.061, 0.61, 5.6], "900 K": [0.0059, 0.059, 0.58, 5.4]}}, "undoped_seebeck_coefficient_microvolt_per_K": {"900 K": -120}, "undoped_seebeck_coefficient_with_scattering_by_density_of_states_microvolt_per_K": {"900 K": -36}, "undoped_seebeck_coefficient_by_axis_microvolt_per_K": {"best conducting": {"900 K": 84}, "second": {"900 K": -1}, "third": {"900 K": -702}}, "undoped_conductivity_over_relaxation_time_1e18_per_ohm_m_s": {"900 K": 0.00042}, "undoped_conductivity_over_relaxation_time_by_axis_1e18_per_ohm_m_s": {"best conducting": {"900 K": 0.00055}, "second": {"900 K": 0.00043}, "third": {"900 K": 0.00028}}, "undoped_carriers_of_each_sign_per_cm3": {"900 K": 7400000000000000.0}, "fermi_level_below_the_valence_band_top_eV": {"300 K": [-0.1, -0.04, 0.03, 0.18], "600 K": [-0.27, -0.15, -0.02, 0.17], "900 K": [-0.45, -0.27, -0.09, 0.14]}, "conductivity_mass_in_electron_masses": {"300 K": [0.87, 0.87, 0.9, 1.1], "600 K": [0.97, 0.97, 0.99, 1.2], "900 K": [1.1, 1.1, 1.1, 1.3]}, "seebeck_mass_in_electron_masses": {"300 K": [1.6, 1.6, 1.7, 1.9], "600 K": [1.8, 1.8, 1.8, 1.8], "900 K": [1.7, 1.7, 1.8, 1.7]}, "highest_power_factor_over_relaxation_time_1e10_W_per_m_K2_s": {"300 K": 11, "600 K": 28, "900 K": 39}, "doping_at_that_power_factor_per_cm3": {"300 K": 4e+20, "600 K": 5e+20, "900 K": 6e+20}, "seebeck_coefficient_at_that_power_factor_microvolt_per_K": {"300 K": 99, "600 K": 150, "900 K": 168}, "with_a_coefficient_of_at_least_100_microvolt_per_K": {"highest_power_factor_over_relaxation_time_1e10_W_per_m_K2_s": {"300 K": 11}, "doping_at_that_power_factor_per_cm3": {"300 K": 4e+20}, "seebeck_coefficient_at_that_power_factor_microvolt_per_K": {"300 K": 101}}, "gap_of_these_bands_eV": 1.67}, "ground_state": {"method": "r²SCAN+rVV10", "program": "dft", "energy_above_hull_meV_per_atom": 0, "magnetic_order": "none"}, "notes_on_the_results": {"notes": ["The bands have a gap of 1.67 eV, against a gap of 1.76 eV without spin–orbit coupling.", "Within 0.3 eV of their top, the valence bands have maxima at the zone-boundary point k = (0.5, −0.5, 0) (one valley) and at a point near k = (0.38, −0.5, 0.08) (2 valleys, 0.09 eV lower). Here k is in the reciprocal axes of the conventional cell. Valleys with a barrier of under 15 meV between them count as one.", "The undoped values hang on the gap, and the coefficient above all on the assumption that electrons and holes have the same relaxation time. At 900 K they hold only for a perfect crystal, since a real one's defects can outnumber so few carriers. At 900 K the coefficient can be tens of μV/K off, since the sums count no state over 18 kT from the Fermi level. At 300 and 600 K the gap is too wide for the sums to give them.", "The highest power factor is sought among the dopings of 10¹⁷ to 10²¹ per cm³ that give the coefficient the carriers' own sign, and leave the Fermi level within 0.5 eV of the gap. At 300 K its coefficient is under 100 μV/K in size, so the carriers' own conduction of heat would leave a poor thermoelectric."]}, "run_times": {"this_property": ["r²SCAN single point, 2 runs (12 atoms): 16 s (36 k-points) and 42 s (120 k-points) on 4 vCPUs (Intel Xeon).", "r²SCAN single point with band energies, 3 runs (12 atoms, 36 k-points): from 10 s (bands at 15 k-points) to 33 s (bands at 132 k-points) on 4 vCPUs, summing to 60 s.", "r²SCAN+SOC single point with band energies, 5 runs (12 atoms, 36 k-points): from 36 s (bands at 61 k-points) to 79 s (bands at 151 k-points) on 16 vCPUs (AMD EPYC), summing to 5.1 min.", "BoltzTraP2, band interpolation and Boltzmann transport (12 atoms, 11 bands, 589 irreducible k-points): 8 s on 4 vCPUs (AMD EPYC).", "BoltzTraP2, band interpolation and search for valleys (12 atoms, 11 bands, 589 irreducible k-points): 5 s on 4 vCPUs (AMD EPYC).", "Together these used 90 vCPU-minutes."]}}